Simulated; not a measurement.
{"property": "core-level binding energies and their shifts (XPS)", "surface": "Si₀.₅Ge₀.₅(100)-(2×1), with one H on each dimer atom", "species": "GeCl4 (germanium tetrachloride), after a reaction on the surface. It is split into Cl3Ge (bonded to the surface's Ge) and Cl (bonded to the surface's Si). Within the adsorbate 1 Ge–Cl bond opened. Within the slab 1 Ge–Si bond opened.", "structure_from": "r²SCAN+rVV10 in our DFT code relaxed it, after a search with a learned potential. That search was for the whole adsorbate and met this product on the way, so other products may lie lower, and the barrier to it wasn't calculated. In that functional it lies at -0.97 eV from the clean slab and the free adsorbate.", "series": ["Core levels of the products of the adsorption of the compounds MCl4 on Si₀.₅Ge₀.₅(100)-(2×1), with one H on each dimer atom, changing the central atom M"], "slab": "The slab was cut from the bulk crystal, with 7 atomic layers and an H-capped back. The lowest 2 layers and their H are held. Here its cell has 28 Si, 29 Ge, 24 H and 4 Cl in all, on 1.22 nm², which makes 0.82 of the added species per nm². The alloy is one random arrangement, with each layer half Ge and every dimer Si–Ge, whereas Ge gathers at a real face.", "definition": "A binding energy is the energy that takes one electron out of that atom's core shell, with the other electrons relaxed and the nuclei held, as in the main line of an X-ray photoelectron spectrum (XPS). It counts from the clean face's vacuum level, with the substrate's own lines held where they are on the clean face, as spectra are aligned in practice. A measured spectrum counts from the sample's Fermi level, and so lies several eV lower, so it's the distances between the lines here, the substrate's included, that compare with one. A shift is this line less the other, so that a positive one is a higher binding energy. Its initial-state part is the change in the depth of the shell's Kohn–Sham level without a hole, and its final-state part is the rest, which is negative where the hole is better screened. Satellites, multiplets and vibrations are left out.", "method": "Plane-wave PAW DFT in VASP 6.6.1, in r²SCAN, HSE06 and PBEsol, all on that one structure, with a cutoff of 450 eV, real-space projectors, Gaussian smearing of 0.05 eV, a shifted 2×2 mesh, and the Coulomb kernel cut off across the vacuum. The PAW files are Si_GW, Ge_d, H and Cl_GW. Each energy is the difference of two self-consistent total energies, with and without the hole (ΔSCF). The hole is spherical and has no spin, and the rest of the core is frozen. The runs have no spin. The electron leaves the slab. Our own classical correction turns the thin slab, with a hole in every cell, into a thick solid with one hole. It treats the hole as a charge in a layered dielectric (after Komsa and Pasquarello, Phys. Rev. Lett. 110, 095505, 2013), whose permittivity is the slab's own answer to a field in r²SCAN. With a hole the bands' fillings are held, with few or no empty bands, so VASP's warnings of too few bands and of their order are expected. The energy is minimised until a step gains under 3 meV, or for at most 16 steps (twice, if those still gain over 30), in PBEsol from the ground state's orbitals, and then in each other functional from the last one's. That aims at the state which grows out of the ground state, though where the hole pulls an empty level down, electrons can drift into it. Ge's 3d shell is in the valence, so a hole in its 3p shell stands in for one in 3d. HSE06 took one point of that mesh, plus r²SCAN's change from there to the whole mesh. Charges are Bader's, from critic2, and count the hole's own. They're only a rough guide to a shift, since a hole makes its atom's basin swell, and the border between two atoms of one element moves easily. So a species' gain of Bader electrons overstates what the hole draws from the slab, most of all where its atom is bonded to the surface. A bond here is a distance within about 0.4 Å of the sum of two covalent radii.", "scale": "The calculation gives only differences, so each functional is made to match one measured line of each element, which no shift depends on: Ge 3d5/2 at 36.85 eV in GeH4 gas (our estimate from the unresolved doublet's 36.9 eV in Perry and Jolly, 1973, on a later calibration); Cl 2p3/2 at 207.39 eV in HCl gas (as given by Beach, 1985); Si 2p3/2 at 107.1 eV in SiH4 gas (our estimate from the 107.3 eV that Ozaki et al., 2016 give for Si 2p, which we take for the doublet's centre).", "known_errors": "Our lab check was on bare and ended faces of Si, Ge, diamond and SiC, small organic molecules on Si and Ge, and bare III–V faces. r²SCAN missed 31 measured shifts between two lines of one element in one sample by 0.12 eV on average, or 25% of their mean size (HSE06 by 0.12 eV and PBEsol by 0.14 eV), and by 0.6 at most, and had the right sign in 24 of the 25 of 0.2 eV or more. It missed 6 distances between lines of unlike elements by 0.17 eV on average, or 0.06% (HSE06 by 0.16 eV and PBEsol by 0.24 eV), and by 0.3 at most. In a change of those from one species or surface to another it missed by 0.23 eV, or 25% of the changes' mean size. That met our own marks. It had no case like this one, with such a species on this sort of substrate, so these values' errors may be larger. On the molecules by which we chose the PAW files, r²SCAN's shifts differed on average from those of all-electron PySCF, whose whole core relaxes, by 0.04 eV for Ge (1%; 5 molecules; 0.10 eV in the final-state part alone), 0.09 eV for Cl (3%; 7 molecules; 0.03 eV in the final-state part alone) and 0.18 eV for Si (7%; 6 molecules; 0.11 eV in the final-state part alone). In tests on a few insulators and semiconductors, a line moved by 0.03 eV on average and 0.16 at most with the holes twice as far apart, at the same coverage (21 holes, in PBEsol); by 0.03 eV on average and 0.10 at most with a thicker slab (9 holes, in PBEsol); by 0.01 eV on average and 0.08 at most with a finer k-mesh (15 holes, in PBEsol); by 0.03 eV on average and 0.13 at most with a cutoff of 600 eV and exact projectors (9 holes, in r²SCAN). Between our thin slabs of one compound, the distance of the substrate's own lines from each other varies by up to about 0.4 eV (0.7 in SrTiO₃). No shift of a surface species from a free molecule was checked against measurements, and such a one also has the error of the face's vacuum level. The lines are for this coverage, and include the field of the species in the other cells. In three PBEsol tests outside metals, a quarter of the coverage moved a line by 0.14 to 0.37 eV, or 14 to 27% of the species' change to the vacuum level. A line also depends on its structure: bonds 0.02 Å shorter moved one molecule's Hf 4f by 0.22 eV.", "substrate": {"about": "Its own lines are of a hole on one atom near the clean slab's middle, which is only 4 Å under its outermost atoms, moved by their initial-state shifts to the mean of that element's atoms there.", "binding_energy_eV": {"Si 2p3/2": {"r²SCAN": 103.95, "HSE06": 104.0, "PBEsol": 104.08}, "Ge 3d5/2": {"r²SCAN": 33.63, "HSE06": 33.68, "PBEsol": 33.69}}, "standard_deviation_of_those_atoms'_levels_in_r²SCAN_eV": {"Si": 0.18, "Ge": 0.12}, "electronic_permittivity_in_the_slab's_middle_in_r²SCAN": 12.2, "change_of_the_vacuum_level_from_the_clean_face's_in_r²SCAN_eV": 0.81}, "lines": [{"line": "Ge 3d5/2", "atom": "Ge1", "which_is": "Ge in Cl3Ge, bonded to 3 Cl, and to Ge of the surface", "atoms_like_it_with_itself": 1, "bond_lengths_ang": {"Cl": [2.15, 2.16, 2.16], "surface Ge": [2.45]}, "height_over_the_clean_face's_outermost_heavy_atom_ang": 2.4, "binding_energy_eV": {"r²SCAN": 35.88, "HSE06": 36.02, "PBEsol": 35.75}, "shifts": [{"from": "the substrate's own line", "eV": {"r²SCAN": 2.25, "HSE06": 2.34, "PBEsol": 2.06}, "initial-state_part_in_r²SCAN_eV": 1.51, "final-state_part_in_r²SCAN_eV": 0.74}, {"from": "free GeCl4's Ge bonded to 4 Cl", "eV": {"r²SCAN": -3.54, "HSE06": -3.5, "PBEsol": -3.51}, "initial-state_part_in_r²SCAN_eV": -1.54, "final-state_part_in_r²SCAN_eV": -2.0}], "in_r²SCAN": {"bader_charge_without_and_with_the_hole_e": [1.36, 1.34], "species'_gain_of_bader_electrons_with_the_hole": 0.5, "correction_for_the_hole's_images_already_included_eV": 2.76}}, {"line": "Cl 2p3/2", "atom": "Cl2", "which_is": "Cl, bonded to Si of the surface", "atoms_like_it_with_itself": 1, "bond_lengths_ang": {"surface Si": [2.07]}, "height_over_the_clean_face's_outermost_heavy_atom_ang": 1.7, "binding_energy_eV": {"r²SCAN": 203.83, "HSE06": 203.79, "PBEsol": 203.77}, "shifts": [{"from": "free GeCl4's Cl bonded to Ge", "eV": {"r²SCAN": -2.69, "HSE06": -2.75, "PBEsol": -2.73}, "initial-state_part_in_r²SCAN_eV": -0.87, "final-state_part_in_r²SCAN_eV": -1.82}], "in_r²SCAN": {"bader_charge_without_and_with_the_hole_e": [-0.76, -0.04], "species'_gain_of_bader_electrons_with_the_hole": 0.22, "correction_for_the_hole's_images_already_included_eV": 2.58}}, {"line": "Cl 2p3/2", "atom": "Cl3", "which_is": "Cl in Cl3Ge, bonded to Ge", "atoms_like_it_with_itself": 3, "bond_lengths_ang": {"Ge": [2.16]}, "height_over_the_clean_face's_outermost_heavy_atom_ang": 3.2, "binding_energy_eV": {"r²SCAN": 203.6, "HSE06": 203.61, "PBEsol": 203.57}, "shifts": [{"from": "free GeCl4's Cl bonded to Ge", "eV": {"r²SCAN": -2.92, "HSE06": -2.93, "PBEsol": -2.93}, "initial-state_part_in_r²SCAN_eV": -1.18, "final-state_part_in_r²SCAN_eV": -1.74}], "in_r²SCAN": {"bader_charge_without_and_with_the_hole_e": [-0.52, 0.11], "species'_gain_of_bader_electrons_with_the_hole": 0.33, "range_of_the_like_atoms'_initial-state_shifts_from_this_one_eV": [-0.08, 0.03], "correction_for_the_hole's_images_already_included_eV": 2.9}}, {"line": "Si 2p3/2", "atom": "Si4", "which_is": "surface Si bonded to H, Si and Ge, and to Cl of the species", "atoms_like_it_with_itself": 1, "bond_lengths_ang": {"H": [1.49], "Si": [2.34], "Ge": [2.4], "species Cl": [2.07]}, "height_over_the_clean_face's_outermost_heavy_atom_ang": 0.0, "binding_energy_eV": {"r²SCAN": 105.0, "HSE06": 105.05, "PBEsol": 104.97}, "shifts": [{"from": "the substrate's own line", "eV": {"r²SCAN": 1.04, "HSE06": 1.05, "PBEsol": 0.89}, "initial-state_part_in_r²SCAN_eV": 0.55, "final-state_part_in_r²SCAN_eV": 0.49}], "in_r²SCAN": {"bader_charge_without_and_with_the_hole_e": [1.36, 0.43], "correction_for_the_hole's_images_already_included_eV": 2.41}}, {"line": "Ge 3d5/2", "atom": "Ge5", "which_is": "surface Ge bonded to H and 2 Ge, and to Ge of the species", "atoms_like_it_with_itself": 1, "bond_lengths_ang": {"H": [1.55], "Ge": [2.43, 2.45], "species Ge": [2.45]}, "height_over_the_clean_face's_outermost_heavy_atom_ang": 0.0, "binding_energy_eV": {"r²SCAN": 34.06, "HSE06": 34.14, "PBEsol": 34.07}, "shifts": [{"from": "the substrate's own line", "eV": {"r²SCAN": 0.43, "HSE06": 0.45, "PBEsol": 0.38}, "initial-state_part_in_r²SCAN_eV": 0.27, "final-state_part_in_r²SCAN_eV": 0.16}], "in_r²SCAN": {"bader_charge_without_and_with_the_hole_e": [0.33, 0.06], "correction_for_the_hole's_images_already_included_eV": 2.49}}], "agreement_of_the_functionals": {"shifts_whose_sign_they_agree_on": 6, "shifts_whose_sign_they_disagree_on": 0, "their_mean_span": "0.10 eV, or 5% of the shifts' mean size"}, "clean_face's_top_atoms'_binding_energies_in_r²SCAN_eV": ["Ge bonded to H, 2 Ge and Si, 0.0 Å deep: 33.85", "Si bonded to H and 3 Ge, 0.0 Å deep: 104.17", "Ge bonded to H, 2 Si and Ge, 0.0 Å deep: 33.84", "Ge bonded to H and 3 Si, 0.0 Å deep: 33.86", "Si bonded to H, Si and 2 Ge, 0.1 Å deep: 104.14", "Si bonded to H, 2 Si and Ge, 0.1 Å deep: 104.13", "Ge bonded to Si and 3 Ge, 1.2 Å deep: 33.63", "Si bonded to Si and 3 Ge, 1.3 Å deep: 103.95"], "structure": {"about": "In Å, with z along the outward normal. The atoms with lines are numbered, and the rest of the species and the slab's nearest atoms follow.", "cell_ang": [[11.067, 0.0, 0.0], [0.0, 11.067, 0.0], [0.0, 0.0, 23.0]], "atoms": ["Ge1 0.00 0.00 0.00", "Cl2 -1.74 2.81 -0.77", "Cl3 -2.03 -0.19 0.71", "Si4 -2.77 3.42 -2.46", "Ge5 0.35 0.11 -2.42", "Cl 0.90 -1.86 0.65", "Cl 0.94 1.55 1.16", "H -3.78 4.40 -1.97", "H 1.46 -0.96 -2.41", "Si -1.24 4.58 -3.81", "Ge -4.01 1.73 -3.62", "Ge -1.39 -1.02 -3.69", "Ge 1.46 1.88 -3.70", "H 3.08 -2.45 -1.15", "H -2.87 -2.42 -1.12", "H 2.66 3.35 -1.03", "H 0.13 5.84 -1.06"]}, "run_times": ["the ground state of a slab in VASP, in PBEsol and then r²SCAN, with its answer to a field (85 atoms): 520 s on 16 vCPUs (AMD EPYC).", "the ground state of a slab in VASP, in PBEsol and then r²SCAN and then HSE06 (85 atoms): 1,198 s on 16 vCPUs (AMD EPYC).", "a core hole of a slab in VASP, in PBEsol and then r²SCAN, 5 runs (85 atoms): 382 to 458 s each on 16 vCPUs (AMD EPYC, Intel Xeon).", "a core hole of a slab in VASP, in PBEsol and then r²SCAN and then HSE06, 5 runs (85 atoms): 737 to 1,003 s each on 16 vCPUs (AMD EPYC, Intel Xeon)."]}